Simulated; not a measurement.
{"formula": "BaS3", "space_group": "Aea2", "property": "Bader charges", "method": {"name": "r²SCAN+rVV10, with Bader's analysis of the density", "program": "our DFT code", "known_error": "In our tests on over 100 crystals, our DFT code's and VASP's mean charges of an element differed by 0.01 e in the median, and by about 0.3 e at most, in perchlorates, where our DFT code's match a calculation with all the electrons."}, "notes": ["Sites are numbered by element in the order of the structure's list, and are given only where an element's atoms differ by 0.05 e or more.", "A Bader charge is not an oxidation state: in a salt it's usually smaller, and in an alloy it also counts how the atoms share the space.", "Our own script averages the atoms' charges, and gives any maximum of the density on a bond between two like atoms of a non-metal or metalloid to those atoms.", "The remaining notes are on the crystal's structure and ground state.", "The gap in r²SCAN+rVV10 is typically 20 to 30% too narrow, by our tests."], "values": {"mean_charges_e": {"Ba": 1.51, "S": -0.5}, "charges_of_unlike_sites_e": {"S1": -0.22, "S2": -0.64}, "mean_basin_volumes_Å3": {"Ba": 26.6, "S": 28.2}}, "structure": {"cell": {"a": 6.95, "b": 8.625, "c": 7.421}, "sites": [["Ba", "4a", 0, 0, 0], ["S", "4a", 0, 0, 0.4691], ["S", "8b", 0.1279, 0.1644, 0.6352]], "relaxed_in": "r²SCAN+rVV10", "starting_structure": "a calculated one from the Alexandria database"}, "ground_state": {"method": "r²SCAN+rVV10", "program": "our DFT code", "energy_above_hull_meV_per_atom": 54, "magnetic_order": "none"}, "notes_on_the_results": {"notes": ["The remaining notes are on the crystal's structure and ground state.", "The crystal lies 54 meV per atom above another structure of this formula, one from the Materials Project in space group P-42_1m."]}, "run_times": {"this_property": ["Our DFT code, r²SCAN+rVV10 single point with Bader charges (8 atoms, 192 k-points): 18 s on 4 vCPUs (AMD EPYC)."]}}